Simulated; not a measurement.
{"formula": "MgZr2Co3", "space_group": "P4/mmm", "property": "altermagnetism and spin splitting", "method": {"name": "r²SCAN", "program": "dft", "known_error": "Its classing of a given order agreed with a second analysis for all 137 antiferromagnets in our tests, so it is as sure as the calculated order and structure."}, "notes": ["The remaining notes are on the crystal's structure and ground state.", "r²SCAN puts the magnetic metals Cr, Fe and Co too low in energy beside many of their compounds, so one that has been made can seem unstable, most of all where that element is among its competing phases.", "r²SCAN can give a metal moments that are too large, or that the real one lacks, and can choose the wrong order."], "values": {"is_altermagnet": false, "largest_spin_moment_within_a_sphere_μB": 1.54}, "structure": {"cell": {"a": 3.187, "c": 9.389}, "sites": [["Mg", "1a", 0, 0, 0], ["Zr", "2g", 0, 0, 0.3251], ["Co", "1d", 0.5, 0.5, 0.5], ["Co", "2h", 0.5, 0.5, 0.1711]], "relaxed_in": "r²SCAN", "starting_structure": "a calculated one from the Alexandria database"}, "ground_state": {"method": "r²SCAN", "program": "dft", "energy_above_hull_meV_per_atom": 57, "magnetic_order": "antiferromagnetic"}, "notes_on_the_results": {"notes": ["In the calculated order, spins are opposed in all of the Co1–Co2 pairs at 3.09 Å and in none of the Co1–Co1 pairs at 3.19 Å. An element's sites are numbered as they come in the structure. The real crystal's pattern can be another.", "It isn't an altermagnet, since a translation takes one spin's atoms to the other's, which makes the two spins' bands the same at every k-point. None of the orders that were searched is one."]}}